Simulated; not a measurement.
{"material": "amorphous Si₆₁N₃₉ at 2.563 g/cm³", "family": "covalent amorphous films", "design": {"base": "Si", "second": "N", "second_percent": 39, "third": null, "third_percent": 0, "fourth": null, "fourth_percent": 0, "packing": 94}, "nominal_atomic_percent": {"N": 39.0, "Si": 61.0}, "method": "One cell of this glass, which learned potentials quenched from the melt and DFT then relaxed. One cell's values scatter about the glass's. Springs hindered gas molecules from forming while it was hot, and where there is Si they also hinder any O from bonding to C or H. The density is an input. So fast a quench leaves far more dangling bonds than a real film has, and the composition may really crystallise or unmix. VASP then calculated the cells in r²SCAN+rVV10 at one k-point, without spin. A cell counts as relaxed if no force is over 0.15 eV/Å. A learned potential proposes how the ions follow a strain or a field, and directions in which it slides are pinned. That can leave one cell's modulus a fifth too high. The moduli are Voigt's averages, an upper bound. Neighbours are counted within 0.4 Å of the sum of their covalent radii but not across four-membered rings, and their means are over the atoms other than hydrogen. The mean bond length averages each kind of bond's median, and leaves out bonds to hydrogen. The formation energy is from the elements' crystals and molecules, whose runs had their own cutoff and k-meshes, with no correction. The electrons' responses are plain r²SCAN's. The spectrum is of independent electrons on a finer mesh, with the empty bands raised by HSE06's shift. The index is at 633 nm, from ε∞ in a finite field, with that spectrum's dispersion. A defect's absorption can pull a cell's index below √ε∞.", "check_against_measurements": {"summary": "Against measurements on deposited films, at their measured densities, this method's mean error, and its root-mean-square error in a change, were: Young's modulus 15% high and 31% (9 cases, and 4 with no value); index 31% high and 76% (10 cases, and 7 with no value); dielectric constant κ 4% low and 23% (13 cases, and 1 with no value). Over amorphous materials of all sorts, they were 1% high and 2% for 50 bond lengths, and 1% high and 13% for 53 coordination numbers. The index did no better than predicting no change. No formation energy or thermal conductivity was compared.", "properties": {"Young's modulus": {"bar": "missed, with an error in a change of 31%, against a bar of 22% and 143% for predicting no change", "least_change_taken_as_resolved": "37%"}, "dielectric constant κ": {"bar": "missed, with an error in a change of 23%, against a bar of 15% and 40% for predicting no change", "least_change_taken_as_resolved": "27%"}, "mean bond length": {"bar": "missed, with an error in a change of 2.7% among films, against a bar of 2% and 22% for predicting no change", "least_change_taken_as_resolved": "4%"}, "mean coordination number": {"bar": "missed, with an error in a change of 13% (15% among films), against a bar of 10% and 69% for predicting no change", "least_change_taken_as_resolved": "17%"}}, "failed": {"refractive index": "an error in a change of 76%, against a bar of 3.5% and 18% for predicting no change"}}, "atoms_in_the_cell": {"N": 38, "Si": 60}, "density_g_per_cm3": 2.563, "youngs_modulus_gpa": 158.047, "mean_coordination": 3.571, "mean_bond_length_angstrom": 1.983, "formation_energy_ev_per_atom": -0.562, "pressure_gpa": -4.157, "bulk_modulus_gpa": 91.575, "shear_modulus_gpa": 65.182, "failures": [], "structure_from_the_learned_potential": {"cubic_cell_side_angstrom": 11.284, "positions_angstrom": {"N": [[3.555, 1.228, 4.369], [10.966, 5.727, 1.025], [7.149, 9.617, 1.31], [5.49, 10.872, 10.848], [7.317, 1.132, 0.996], [3.308, 9.218, 9.829], [5.939, 10.351, 5.928], [10.943, 8.436, 0.117], [3.052, 9.397, 6.979], [9.027, 7.383, 2.102], [2.85, 0.51, 10.568], [2.143, 9.844, 4.079], [2.592, 0.664, 2.175], [8.715, 11.047, 5.782], [9.486, 10.234, 1.936], [9.042, 10.577, 10.739], [6.986, 8.576, 10.03], [0.479, 7.828, 2.817], [7.447, 9.044, 3.892], [10.005, 8.835, 4.686], [10.304, 6.577, 7.033], [7.582, 10.696, 8.334], [7.62, 6.508, 8.007], [4.791, 8.478, 0.75], [1.124, 7.723, 8.592], [9.569, 8.488, 8.958], [4.824, 11.213, 8.352], [3.266, 7.591, 2.889], [7.013, 0.605, 3.699], [4.787, 10.011, 3.279], [4.788, 2.26, 0.125], [8.131, 8.626, 6.634], [0.331, 0.058, 0.346], [1.146, 7.818, 5.692], [6.742, 1.828, 9.61], [2.264, 9.459, 1.179], [8.349, 6.442, 5.215], [0.419, 10.569, 6.181]], "Si": [[4.79, 8.392, 2.488], [8.142, 1.156, 4.929], [1.747, 9.441, 5.769], [6.083, 9.314, 0.041], [4.345, 10.633, 6.797], [0.735, 6.827, 7.116], [4.069, 10.78, 9.836], [3.013, 2.225, 3.02], [6.091, 1.203, 11.068], [7.537, 10.182, 6.722], [6.439, 0.738, 8.322], [7.495, 5.531, 6.532], [7.95, 5.91, 1.936], [7.819, 5.315, 10.86], [0.788, 1.053, 6.251], [8.977, 7.535, 7.662], [3.203, 8.398, 0.093], [3.187, 1.269, 6.086], [10.704, 7.35, 1.518], [6.855, 1.896, 2.505], [6.918, 2.258, 6.513], [2.822, 8.325, 8.42], [9.453, 3.54, 5.008], [10.277, 5.453, 10.645], [10.933, 7.702, 9.776], [6.247, 10.348, 4.16], [7.056, 3.549, 9.275], [8.192, 10.939, 0.94], [10.003, 5.828, 5.385], [6.697, 6.932, 9.453], [8.733, 3.531, 7.363], [4.763, 5.239, 1.334], [11.132, 2.932, 7.61], [5.103, 4.381, 8.02], [1.967, 3.989, 11.204], [3.312, 11.011, 3.49], [10.622, 1.525, 4.316], [1.955, 4.318, 4.0], [10.245, 10.479, 5.211], [1.516, 4.43, 6.685], [3.279, 6.001, 10.935], [8.323, 8.963, 2.378], [5.937, 6.435, 3.016], [4.399, 6.451, 8.9], [8.42, 3.705, 2.898], [0.062, 3.397, 9.945], [3.573, 5.904, 3.232], [3.265, 2.971, 7.855], [10.898, 1.668, 0.237], [10.425, 10.078, 0.44], [10.454, 2.672, 2.264], [3.304, 2.219, 10.439], [0.644, 4.471, 1.857], [5.724, 4.226, 5.769], [2.032, 11.168, 0.728], [1.96, 8.688, 2.747], [8.32, 9.621, 9.505], [11.203, 7.604, 4.455], [8.403, 8.178, 5.034], [4.833, 2.958, 1.736]]}}, "structure_relaxed_by_dft": {"cubic_cell_side_angstrom": 11.284, "positions_angstrom": {"N": [[3.526, 1.21, 4.397], [10.98, 5.734, 1.014], [7.152, 9.62, 1.303], [5.499, 10.882, 10.84], [7.315, 1.135, 1.017], [3.302, 9.222, 9.826], [5.951, 10.34, 5.924], [10.944, 8.436, 0.121], [3.072, 9.378, 6.973], [9.022, 7.373, 2.09], [2.859, 0.514, 10.573], [2.135, 9.838, 4.08], [2.581, 0.689, 2.181], [8.725, 11.038, 5.759], [9.489, 10.223, 1.94], [9.054, 10.581, 10.742], [6.982, 8.584, 10.024], [0.468, 7.828, 2.817], [7.437, 9.055, 3.888], [9.99, 8.805, 4.679], [10.302, 6.576, 7.027], [7.608, 10.705, 8.332], [7.601, 6.524, 7.986], [4.774, 8.513, 0.748], [1.132, 7.719, 8.588], [9.57, 8.474, 8.963], [4.849, 11.206, 8.348], [3.249, 7.61, 2.864], [7.0, 0.619, 3.705], [4.781, 10.028, 3.282], [4.781, 2.272, 0.128], [8.136, 8.633, 6.632], [0.32, 0.08, 0.333], [1.143, 7.806, 5.69], [6.746, 1.826, 9.631], [2.25, 9.485, 1.185], [8.319, 6.441, 5.225], [0.426, 10.539, 6.194]], "Si": [[4.782, 8.407, 2.492], [8.182, 1.162, 4.907], [1.75, 9.431, 5.774], [6.078, 9.322, 0.04], [4.372, 10.62, 6.788], [0.741, 6.815, 7.11], [4.073, 10.783, 9.833], [3.031, 2.219, 3.047], [6.087, 1.207, 11.092], [7.56, 10.194, 6.714], [6.461, 0.736, 8.333], [7.469, 5.526, 6.531], [7.958, 5.889, 1.96], [7.822, 5.319, 10.867], [0.811, 1.006, 6.28], [8.975, 7.539, 7.652], [3.186, 8.415, 0.106], [3.18, 1.236, 6.117], [10.703, 7.351, 1.519], [6.841, 1.907, 2.517], [6.931, 2.247, 6.506], [2.843, 8.319, 8.418], [9.651, 3.586, 4.974], [10.273, 5.457, 10.639], [10.942, 7.698, 9.776], [6.247, 10.363, 4.156], [7.049, 3.529, 9.275], [8.196, 10.946, 0.947], [9.969, 5.86, 5.398], [6.713, 6.931, 9.459], [8.731, 3.547, 7.321], [4.743, 5.261, 1.358], [11.123, 2.887, 7.607], [5.092, 4.371, 8.006], [1.964, 4.023, 11.171], [3.293, 11.007, 3.495], [10.653, 1.525, 4.349], [1.947, 4.327, 3.992], [10.259, 10.469, 5.16], [1.521, 4.403, 6.681], [3.309, 6.012, 10.943], [8.316, 8.955, 2.374], [5.936, 6.465, 3.01], [4.42, 6.451, 8.905], [8.424, 3.701, 2.957], [0.06, 3.401, 9.929], [3.58, 5.927, 3.253], [3.269, 2.959, 7.893], [10.76, 1.637, 0.177], [10.435, 10.079, 0.451], [10.414, 2.623, 2.281], [3.295, 2.224, 10.451], [0.63, 4.447, 1.844], [5.716, 4.169, 5.754], [2.019, 11.191, 0.735], [1.946, 8.696, 2.743], [8.329, 9.621, 9.506], [11.193, 7.595, 4.452], [8.389, 8.183, 5.03], [4.819, 2.972, 1.744]]}}, "run_times": ["melt and quenches on learned NEPs in LAMMPS, and an anneal on PET-MAD-S 1.6, 6 runs (98 to 102 atoms): 2,310 to 4,215 s each on 4 vCPUs (AMD EPYC, Intel Xeon).", "r²SCAN+rVV10 relaxation in VASP, 6 runs (98 to 102 atoms): 343 to 800 s each on 16 vCPUs (AMD EPYC, Intel Xeon).", "r²SCAN response to a field in VASP, 3 runs (98 to 102 atoms): 1,885 to 2,125 s each on 16 vCPUs (AMD EPYC).", "r²SCAN+rVV10 force constants in VASP, 3 runs (98 to 102 atoms): 558 to 956 s each on 16 vCPUs (AMD EPYC).", "r²SCAN+rVV10 elastic constants in VASP, 6 runs (98 to 102 atoms): 581 to 1,146 s each on 16 vCPUs (AMD EPYC, Intel Xeon).", "HSE06 levels in VASP, 4 runs (98 to 102 atoms): 112 to 931 s each on 16 vCPUs (AMD EPYC, Intel Xeon).", "r²SCAN optical spectrum in VASP, 4 runs (98 to 102 atoms): 458 to 707 s each on 16 vCPUs (AMD EPYC, Intel Xeon).", "r²SCAN response to a field in VASP (again, by damped steps, as the Born charges had missed their sum rule) (98 atoms): 3,893 s on 16 vCPUs (AMD EPYC).", "r²SCAN response to a field in VASP, with no result: 92 s on 16 vCPUs (AMD EPYC)."]}